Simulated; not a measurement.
{"reaction": "[Sn(C₂H₄NO₂)(H₂O)₂]⁺ + C₂H₄NO₂⁻ ⇌ [Sn(C₂H₄NO₂)₂] + 2 H₂O", "what": "Binding of C₂H₄NO₂⁻, to give Sn(II) with 2 × glycinate, at a net charge of 0", "ligand": {"name": "glycinate", "as_a_neutral_molecule": "C₂H₅NO₂", "SMILES_without_its_movable_protons,_and_with_its_donors_numbered": "[NH2:1]CC([O-:2])=[O:3]"}, "about": "An equilibrium in water at 25 °C and infinite dilution, of the sort that decides what wet etches, cleans and polishes dissolve and keep in solution. A complex here has one central atom, and is given in its lowest form found, with whatever number of bound waters that has. Ions and ligands are crossed to fill series, so many of these species would really precipitate, polymerise or react further, or form too slowly to be seen, and none of that is considered.", "series": ["Binding of C₂H₄NO₂⁻, to give M(II) with 2 × glycinate, at a net charge of 0", "Binding of L, with a charge of −1, to give Sn(II) with 2 × L, at a net charge of 0", "Binding of C₂H₄NO₂⁻, to give Sn(II) with n × glycinate, at a net charge of +2 − n"], "method": {"solvent": "There are two models of the water, both inside a continuum. The fuller one gives each solute 12 explicit outer waters, beyond any that are bound to its centre. The other has no outer waters. The continuum has no hydrogen bonds, and hydrates small or highly charged ions too weakly, so without outer waters a reaction that neutralises charge is often too favourable by many powers of ten.", "structures": "The learned potential OrbMol-v2, with a cheap continuum and corrections from DFT, searched the number of bound waters, the donors, the protons' places, the shape and the conformation. The lowest forms were then relaxed in B3LYP-D4 by PySCF, in C-PCM water with SMD's radii, with def2-SVP on H to F, def2-TZVP on heavier atoms (less the main groups' f functions), and diffuse functions on N, chalcogens and halogens. They were ranked by their free energy in ωB97M-V, the main method, less 8 kJ/mol for each bound water, which is our estimate of its gain from outer waters. The lowest was given outer waters, as were any close second and any likely form with one or two more bound waters, which may last only among outer ones. The lowest of those was then taken, by that method and the potential's vibrations, or by DFT's own where those were in doubt. It's used in every method. The model with no outer waters uses the form from which that cluster was begun, which needn't be its own lowest. Except under its clusters, a species is described below as it is with no outer waters.", "outer_waters": "The learned potential searched about 250 arrangements of the outer waters on that form, and B3LYP-D4 relaxed the whole of the likeliest cluster in which the solute keeps its protons and ligands. Its vibrations are from one-sided differences of DFT's forces, less the potential's estimate of their anharmonic error. A solute X has the chemical potential of X(H₂O)₁₂, less that of (H₂O)₁₂ at a twelfth of the liquid's concentration. One minimum so stands for the liquid's many arrangements. Bound waters may come off as it relaxes, which leaves more than 12 outer ones, and those further ones are subtracted at water's own chemical potential. The solute's conformation isn't searched again among the waters, so it may keep an inner hydrogen bond that they would really open. A free ligand, or an ion with only water's ligands, usually has the mean of two or three independent searches. Any CCSD(T) value with outer waters is ωB97M-V's, plus what CCSD(T) changes in the reaction without them, in which each proton is for this counted as H₃O⁺ less H₂O. There is none if a species has another form among the waters.", "free_energies": "All methods share the terms for nuclear motion: a rigid rotor with B3LYP-D4's unscaled harmonic vibrations, from differences of its forces, with Grimme's free-rotor entropy for modes under about 100 cm⁻¹. Small imaginary wavenumbers, which waters' nearly free turns often give, count as real. The terms include the spin's multiplicity and the symmetry number, which for a complex and its clusters is that of its donors on the nearest ideal polyhedron, halved if it's chiral and its ligand isn't. A linear complex has the whole molecule's, if that is larger. Other forms, conformers and orbital degeneracy aren't counted. Solutes are at 1 mol/L, and water is the pure liquid.", "energies": "Final energies are single points by PySCF, in the def2-TZVPD basis with density fitting, in SMD's continuum of water at 25 °C, with SMD18's radii for Br and I and at least 2 Å for each metal. Elements past Kr have def2's scalar-relativistic core potentials, and there is no other relativity, no spin–orbit coupling and no counterpoise correction. The second continuum is C-PCM, with 1.2 times the van der Waals radii (1.32 Å for H, and at least 2.4 Å for metals) and no surface tensions. The values in a vacuum are on the same structures. There most ions with two or more negative charges don't bind their last electrons, which only the basis holds in. CCSD(T) is a composite estimate of its basis limit in a vacuum, with ωB97M-V's solvation energy added: Hartree–Fock in quadruple zeta, MP2's correlation extrapolated from triple and quadruple zeta (both by PySCF), and Psi4's DLPNO-CCSD(T) less its local MP2 in triple zeta, with its normal cut-offs, but for a tight one on pairs and looser ones on triples. The bases are jun-cc-pV(n+d)Z for H, B to F and Al to Cl, cc-pwCVnZ for the d block, and aug-cc-pwCVnZ less its highest diffuse shell for the heavier p block, with core potentials from Cu on. The d block's outer cores and the heavier p block's d shells are correlated, and other cores are frozen. On 14 small reactions of ours, the local approximation was 0.014 eV (0.6% of their mean size) from canonical CCSD(T) on average, and at most 0.04 eV (3%), and bound every complex a little too weakly.", "water": "With outer waters, a water molecule's chemical potential is the step from (H₂O)₁₂ to (H₂O)₁₃, by the means of about 16 searches of each. Without them, it's that of one molecule in the continuum, at 55.34 mol/L.", "properties": "Charges, spins and Wiberg's bond orders are of ωB97M-V's orbitals in SMD, in intrinsic atomic orbitals that are built on the free atoms' Hartree–Fock orbitals. The frontier levels are that calculation's too, where the lowest empty one is often a diffuse state, and the dipole is about the centre of mass.", "tests": "Of 464 species that were searched again with twice the starts, 13 came out over 14 kJ/mol lower with outer waters, which is 2.5 powers of ten in a constant, and 13 as much higher. The largest fall was 25 kJ/mol. Of 925 searches of outer waters on ions that had several, 1 ended over 25 kJ/mol above their middle one, or the lower of two. Such a stray is left out, but wouldn't be noticed in a complex with a ligand, which nearly always has only one. In 189 reactions with no outer waters, ωB97M-V/def2-QZVPPD was 2.9 kJ/mol from the main method on average (4.2% of their free energies' mean size). In 189 reactions with no outer waters, ωB97M-V by Psi4 was 0.9 kJ/mol from the main method on average (1.3% of their free energies' mean size).", "runs": "The runs below include those on rival forms, whose warnings needn't apply to the forms that are used."}, "results": [{"model": "with 12 outer waters", "equation": "[Sn(C₂H₄NO₂)(H₂O)₂]⁺ + C₂H₄NO₂⁻ ⇌ [Sn(C₂H₄NO₂)₂] + 2 H₂O", "known_error": "Against 553 binding constants that were measured, or follow from measured constants, ωB97M-V's values with 12 outer waters were 2.5 powers of ten off on average (50% of their mean size), with a mean error of +1.8. The other methods' average misses were: PBE0-D3(BJ) 3.3, r²SCAN-D4 2.9, CCSD(T) 2.5 (on 131). Between like-charged cases that differ only in the ion or the ligand, the 2741 changes were off by 67% of their measured mean size, and 92% of the 1754 of a power of ten or more had the right sign. Within one oxidation state, the 2708 changes were off by 67% of their measured mean size, and 92% of the 1736 of a power of ten or more had the right sign. The check of ωB97M-V, whose marks were 2 powers of ten, 50% and 85%, was missed. For the 172 with a ligand that we class, like this one, as binding by two donors, the mean error was +2.3, with a standard deviation of 1.8. For the 47 with this case's charges, the mean error was +0.0, with a standard deviation of 2.1. For the 15 with this ion, the mean error was +0.1, with a standard deviation of 3.9. For the 20 with this ligand, the mean error was +0.5, with a standard deviation of 1.9.", "scatter": "Independent searches of one solute's outer waters scatter by about 6 kJ/mol, which here is a standard deviation of about 1.5 in the value.", "log₁₀ K of binding": {"ωB97M-V": 5.2, "PBE0-D3(BJ)": 5.1, "r²SCAN-D4": 3.8, "CCSD(T)": 6.2}, "agreement": "The 4 methods agree in sign, and span 2.4, or 46% of ωB97M-V's value. They share the structures and the model of the water, whose errors aren't in that spread."}, {"model": "with no outer waters", "equation": "[Sn(C₂H₄NO₂)(H₂O)₂]⁺ + C₂H₄NO₂⁻ ⇌ [Sn(C₂H₄NO₂)₂] + 2 H₂O", "known_error": "Against 553 binding constants that were measured, or follow from measured constants, ωB97M-V's values with no outer waters were 9.3 powers of ten off on average (185% of their mean size), with a mean error of +9.3. The other methods' average misses were: PBE0-D3(BJ) 10.0, r²SCAN-D4 10.1, LC-ωPBE-D3(BJ) 10.4, CCSD(T) 9.1 (on 188). Between like-charged cases that differ only in the ion or the ligand, the 2741 changes were off by 121% of their measured mean size, and 93% of the 1754 of a power of ten or more had the right sign. Within one oxidation state, the 2708 changes were off by 120% of their measured mean size, and 93% of the 1736 of a power of ten or more had the right sign. The check of ωB97M-V, whose marks were 2 powers of ten, 50% and 85%, was missed. For the 172 with a ligand that we class, like this one, as binding by two donors, the mean error was +9.8, with a standard deviation of 4.6. For the 47 with this case's charges, the mean error was +7.4, with a standard deviation of 4.2. For the 15 with this ion, the mean error was +10.8, with a standard deviation of 7.8. For the 20 with this ligand, the mean error was +7.0, with a standard deviation of 3.0.", "log₁₀ K of binding": {"ωB97M-V": 14.0, "PBE0-D3(BJ)": 14.1, "r²SCAN-D4": 14.3, "LC-ωPBE-D3(BJ)": 15.1, "CCSD(T)": 14.9}, "agreement": "The 5 methods agree in sign, and span 1.1, or 8% of ωB97M-V's value. They share the structures and the model of the water, whose errors aren't in that spread.", "in_another_continuum": {"ωB97M-V in C-PCM": 19.8}}], "free_energy's_parts_kJ_per_mol": {"ωB97M-V energy in a vacuum": -581.4, "ωB97M-V SMD solvation": 499.2, "B3LYP-D4 nuclear motion, with spin and symmetry": 2.4, "total with no outer waters": -79.8, "ωB97M-V change to the model with outer waters": 49.9, "total with 12 outer waters": -29.9}, "species": [{"species": "[Sn(C₂H₄NO₂)(H₂O)₂]⁺", "spin": "singlet", "coordination_number": 4, "shape": "distorted seesaw", "bonds_to_the_centre": [{"donor": "carboxyl O of C₂H₄NO₂", "B3LYP-D4_lengths_Å": [2.23], "ωB97M-V_bond_orders": [0.41]}, {"donor": "amine N of C₂H₄NO₂", "B3LYP-D4_lengths_Å": [2.331], "ωB97M-V_bond_orders": [0.44]}, {"donor": "H₂O", "B3LYP-D4_lengths_Å": [2.334, 2.614], "ωB97M-V_bond_orders": [0.33, 0.19]}], "ωB97M-V_charges_e": {"Sn": 1.18, "C₂H₄NO₂": -0.47, "H₂O, on average": 0.14}, "most_positive_proton": {"on": "O", "ωB97M-V_charge_e": 0.442, "B3LYP-D4_bond_length_Å": 0.973}, "ωB97M-V_levels_eV": {"highest filled": -9.825, "lowest empty": 0.443}, "ωB97M-V_dipole_D": 15.45, "ωB97M-V_SMD_solvation_energy_kJ_per_mol": -386.2, "CCSD_T1_diagnostic": 0.0149, "B3LYP-D4_zero_point_energy_kJ_per_mol": 310.2, "symmetry_number": 0.5, "searched": {"relaxations by the learned potential": 176, "constitutions ranked by DFT": 32, "forms that DFT began to relax": 9}, "other_forms": [{"form": "[Sn(C₂H₅NO₂)(OH)(H₂O)]⁺", "spin": "singlet", "shape": "trigonal pyramidal", "donors": {"carboxyl O of C₂H₅NO₂": 1, "H₂O": 1, "OH": 1}, "the_ligands'_movable_protons_are_on": {"amine N": 1}, "free_energy_above_it_with_no_outer_waters_kJ_per_mol": {"ωB97M-V": 1.3, "PBE0-D3(BJ)": 0.7, "r²SCAN-D4": -6.0, "LC-ωPBE-D3(BJ)": 1.1}}, {"form": "[Sn(C₂H₅NO₂)(OH)(H₂O)₂]⁺", "spin": "singlet", "shape": "seesaw", "donors": {"carboxyl O of C₂H₅NO₂": 1, "H₂O": 2, "OH": 1}, "the_ligands'_movable_protons_are_on": {"amine N": 1}, "free_energy_above_it_with_no_outer_waters_kJ_per_mol": {"ωB97M-V": 12.3, "PBE0-D3(BJ)": 12.2, "r²SCAN-D4": 4.1, "LC-ωPBE-D3(BJ)": 16.6}}], "forms_compared_with_outer_waters": {"about": "Each is from its own search, and as DFT left it. Their free energies are by ωB97M-V and the learned potential's vibrations, and are unsure by about 10 kJ/mol. ", "forms": [{"form": "[Sn(C₂H₄NO₂)(H₂O)₂]⁺", "spin": "singlet", "shape": "seesaw", "donors": {"amine N of C₂H₄NO₂": 1, "carboxyl O of C₂H₄NO₂": 1, "H₂O": 2}, "free_energy_kJ_per_mol": 0}, {"form": "[Sn(C₂H₄NO₂)(H₂O)₃]⁺", "spin": "singlet", "shape": "square pyramidal", "donors": {"amine N of C₂H₄NO₂": 1, "carboxyl O of C₂H₄NO₂": 1, "H₂O": 3}, "free_energy_kJ_per_mol": 2}, {"form": "[Sn(C₂H₅NO₂)(OH)(H₂O)]⁺", "spin": "singlet", "shape": "trigonal pyramidal", "donors": {"carboxyl O of C₂H₅NO₂": 1, "H₂O": 1, "OH": 1}, "the_ligands'_movable_protons_are_on": {"amine N": 1}, "free_energy_kJ_per_mol": 9}, {"form": "[Sn(C₂H₅NO₂)(OH)(H₂O)₂]⁺", "spin": "singlet", "shape": "seesaw", "donors": {"carboxyl O of C₂H₅NO₂": 1, "H₂O": 2, "OH": 1}, "the_ligands'_movable_protons_are_on": {"amine N": 1}, "free_energy_kJ_per_mol": 18}]}, "its_clusters_with_outer_waters": [{"hydrogen_bonds_given_to_the_outer_waters": 6, "hydrogen_bonds_taken_from_them": 3, "ωB97M-V_charge_on_them_e": 0.24, "B3LYP-D4_bonds_to_the_centre_Å": {"amine N of C₂H₄NO₂": [2.3], "carboxyl O of C₂H₄NO₂": [2.341], "H₂O": [2.227, 2.461]}, "ωB97M-V_chemical_potential_less_that_with_no_outer_waters_kJ_per_mol": -9.0}]}, {"species": "C₂H₄NO₂⁻", "spin": "singlet", "most_positive_proton": {"on": "N", "ωB97M-V_charge_e": 0.298, "B3LYP-D4_bond_length_Å": 1.021}, "ωB97M-V_most_negative_donor's_charge_e": -0.8, "ωB97M-V_levels_eV": {"highest filled": -9.152, "lowest empty": 1.204}, "ωB97M-V_dipole_D": 8.14, "ωB97M-V_SMD_solvation_energy_kJ_per_mol": -314.9, "CCSD_T1_diagnostic": 0.0159, "B3LYP-D4_zero_point_energy_kJ_per_mol": 174.2, "symmetry_number": 1, "searched": {"relaxations by the learned potential": 132, "constitutions ranked by DFT": 1, "forms that DFT began to relax": 1}, "its_clusters_with_outer_waters": [{"hydrogen_bonds_given_to_the_outer_waters": 0, "hydrogen_bonds_taken_from_them": 6, "ωB97M-V_charge_on_them_e": -0.44, "ωB97M-V_chemical_potential_less_that_with_no_outer_waters_kJ_per_mol": -21.5}, {"hydrogen_bonds_given_to_the_outer_waters": 0, "hydrogen_bonds_taken_from_them": 6, "ωB97M-V_charge_on_them_e": -0.46, "ωB97M-V_chemical_potential_less_that_with_no_outer_waters_kJ_per_mol": -17.7}, {"hydrogen_bonds_given_to_the_outer_waters": 0, "hydrogen_bonds_taken_from_them": 5, "ωB97M-V_charge_on_them_e": -0.42, "ωB97M-V_chemical_potential_less_that_with_no_outer_waters_kJ_per_mol": -10.9}]}, {"species": "[Sn(C₂H₄NO₂)₂]", "spin": "singlet", "coordination_number": 4, "shape": "distorted pyramidal, with the ion at the apex", "bonds_to_the_centre": [{"donor": "carboxyl O of C₂H₄NO₂", "B3LYP-D4_lengths_Å": [2.214, 2.215], "ωB97M-V_bond_orders": [0.42, 0.42]}, {"donor": "amine N of C₂H₄NO₂", "B3LYP-D4_lengths_Å": [2.447, 2.448], "ωB97M-V_bond_orders": [0.34, 0.34]}], "ωB97M-V_charges_e": {"Sn": 1.06, "C₂H₄NO₂, on average": -0.53}, "most_positive_proton": {"on": "N", "ωB97M-V_charge_e": 0.335, "B3LYP-D4_bond_length_Å": 1.022}, "ωB97M-V_levels_eV": {"highest filled": -8.917, "lowest empty": 0.835}, "ωB97M-V_dipole_D": 10.98, "ωB97M-V_SMD_solvation_energy_kJ_per_mol": -140.3, "CCSD_T1_diagnostic": 0.0161, "B3LYP-D4_zero_point_energy_kJ_per_mol": 365.9, "symmetry_number": 1.0, "searched": {"relaxations by the learned potential": 264, "constitutions ranked by DFT": 32, "forms that DFT began to relax": 9}, "B3LYP-D4_harmonic_wavenumbers_cm⁻¹": "31 53 71 112 132 142 180 200 222 235 240 380 381 488 498 558 560 586 589 713 714 908 910 928 933 1031 1034 1085 1087 1158 1159 1307 1308 1346 1347 1382 1384 1426 1428 1583 1585 1638 1646 3069 3070 3126 3126 3485 3485 3561 3561", "B3LYP-D4_atoms_Å": "Sn 0.000 0.000 0.000; N 1.011 -0.713 -2.111; C 2.141 0.166 -2.422; C 1.943 1.571 -1.854; O 2.628 2.506 -2.291; O 1.078 1.708 -0.906; H 0.292 -0.653 -2.835; H 1.304 -1.691 -2.060; H 2.334 0.245 -3.502; H 3.052 -0.236 -1.951; N 0.957 1.169 1.926; C 2.394 0.894 1.989; C 2.739 -0.475 1.401; O 1.866 -1.019 0.623; O 3.835 -0.989 1.661; H 0.773 2.173 1.872; H 0.482 0.823 2.764; H 2.932 1.639 1.384; H 2.794 0.949 3.013", "its_clusters_with_outer_waters": [{"hydrogen_bonds_given_to_the_outer_waters": 3, "hydrogen_bonds_taken_from_them": 3, "ωB97M-V_charge_on_them_e": -0.09, "B3LYP-D4_bonds_to_the_centre_Å": {"carboxyl O of C₂H₄NO₂": [2.221, 2.236], "amine N of C₂H₄NO₂": [2.427, 2.446]}, "ωB97M-V_chemical_potential_less_that_with_no_outer_waters_kJ_per_mol": 6.1}], "the_first_cluster's_B3LYP-D4_atoms_Å": "Sn 0.000 0.000 0.000; N 1.513 -0.742 -1.772; C 2.827 -0.134 -1.568; C 2.722 1.234 -0.903; O 3.702 1.994 -0.888; O 1.597 1.527 -0.343; H 1.115 -0.461 -2.671; H 1.573 -1.769 -1.760; H 3.405 -0.028 -2.499; H 3.417 -0.767 -0.888; N 0.520 0.775 2.240; C 1.834 0.272 2.639; C 2.167 -1.040 1.943; O 1.404 -1.413 0.981; O 3.168 -1.688 2.304; H 0.481 1.795 2.342; H -0.209 0.354 2.827; H 2.611 0.995 2.349; H 1.920 0.118 3.726; O 3.648 -5.620 2.029; H 3.660 -6.444 1.518; H 3.812 -4.901 1.367; O 0.821 -2.816 4.494; H 0.944 -3.580 3.869; H 0.603 -3.222 5.346; O -2.170 -2.561 1.395; H -1.834 -2.059 2.182; H -2.482 -1.885 0.775; O -1.204 -1.259 3.591; H -0.478 -1.832 3.957; H -1.865 -1.200 4.298; O 3.916 -3.467 0.366; H 3.137 -3.547 -0.237; H 3.633 -2.818 1.059; O 3.765 3.511 1.522; H 2.843 3.601 1.842; H 3.692 3.030 0.670; O 1.050 3.776 2.364; H 0.718 4.003 1.462; H 0.828 4.535 2.924; O 1.712 -3.680 -1.291; H 1.746 -4.391 -1.948; H 0.944 -3.896 -0.707; O 1.074 -4.890 2.782; H 0.605 -4.693 1.939; H 1.984 -5.164 2.520; O 0.464 4.022 -0.295; H -0.459 3.884 -0.557; H 0.891 3.138 -0.392; O 5.942 -2.279 -1.089; H 5.202 -2.681 -0.573; H 5.601 -1.419 -1.374; O -0.322 -4.286 0.441; H -0.837 -5.056 0.157; H -0.994 -3.617 0.742"}], "run_times": ["a search by a learned potential (OrbMol-v2, with a cheap continuum), with single points and forces by B3LYP-D4 in C-PCM water in PySCF (22 atoms): 754 s on 8 vCPUs (AMD EPYC).", "relaxation of the likeliest forms by B3LYP-D4 in C-PCM water, in PySCF, 2 runs (19 to 25 atoms): 510 to 990 s each on 8 vCPUs (AMD EPYC, Intel Xeon).", "a search by a learned potential (OrbMol-v2, with a cheap continuum), with single points by B3LYP-D4 in C-PCM water in PySCF, 2 runs (3 to 9 atoms): 18 to 51 s each on 8 vCPUs (AMD EPYC).", "relaxation of the likeliest forms by B3LYP-D4 in C-PCM water, in PySCF, 2 runs (3 to 9 atoms): 17 to 30 s each on 4 vCPUs (AMD EPYC).", "vibrations by B3LYP-D4 in C-PCM water, in PySCF, 2 runs (3 to 9 atoms): 5 to 64 s each on 4 vCPUs (AMD EPYC, Intel Xeon).", "def2-TZVPD single points in PySCF, in four functionals in SMD water, and in ωB97M-V also in C-PCM and a vacuum, 9 runs (3 to 19 atoms): 11 to 517 s each on 4 vCPUs (AMD EPYC, Intel Xeon).", "vibrations by B3LYP-D4 in C-PCM water, in PySCF, 4 runs (16 to 19 atoms): 186 to 494 s each on 16 vCPUs (AMD EPYC, Intel Xeon).", "a search for forms with more bound waters by a learned potential (OrbMol-v2, with a cheap continuum), with single points by B3LYP-D4 in C-PCM water in PySCF, 2 runs (19 to 22 atoms): 47 to 57 s each on 8 vCPUs (AMD EPYC).", "a search of outer waters by a learned potential (OrbMol-v2, with a cheap continuum), 9 runs (45 to 58 atoms): 601 to 1,173 s each on 32 vCPUs (AMD EPYC, Intel Xeon).", "relaxation with outer waters by B3LYP-D4 in C-PCM water, in PySCF, 9 runs (45 to 58 atoms): 525 to 1,254 s each on 16 vCPUs (AMD EPYC).", "def2-TZVPD single points in PySCF, in three functionals in SMD water, 5 runs (45 to 52 atoms): 602 to 1,131 s each on 16 vCPUs (AMD EPYC, Intel Xeon).", "def2-TZVPD single points in PySCF, in three functionals in SMD water, 4 runs (55 to 58 atoms): 612 to 1,008 s each on 32 vCPUs (AMD EPYC, Intel Xeon).", "vibrations with outer waters by B3LYP-D4 in C-PCM water, in PySCF, 7 runs (45 to 55 atoms): 1,414 to 2,818 s each on 32 vCPUs (AMD EPYC, Intel Xeon).", "a search by a learned potential (OrbMol-v2, with a cheap continuum), with single points and forces by B3LYP-D4 in C-PCM water in PySCF (28 atoms): 841 s on 16 vCPUs (Intel Xeon)."]}